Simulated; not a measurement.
{"material": "amorphous SiO₂/largely crystalline HfO₂ with an oxide layer of Tl, at 3.6×10¹⁴ cations/cm²", "family": "thinner and thicker dipole layers between amorphous silica and largely crystalline hafnia", "design": {"dopant": "Tl", "codopant": null, "share": 50, "cations": 4}, "added_cations_1e14_per_cm2": {"Tl": 3.63}, "method": "Learned potentials made this structure. NEP89 quenched the two films, and PET-MAD relaxed them, and then, with every mass set to 25 u, melted the middle of the stack at 5000 K, held it at 3200 K for 4.5 ps, cooled it to 1400 K in 9 ps and then to 100 K, and relaxed it. r²SCAN at 500 eV (PAW, Γ point, dipole correction) then relaxed it for up to 12 steps, towards 0.12 eV/Å. Atoms tagged 0 stayed where the potentials put them, and those tagged 2 moved as one body. The undoped stacks' and crystalline oxides' values were calculated beforehand in the DFT code, with the same PAW files. A threshold shift is the vacuum step of a blank, which is the same stack with a layer of HfO₂, less this stack's. The blank's layer has as many cations as this one. What HSE06 adds to the blank is taken from a blank with eight. No cell was tested for whether bonds still join the silica to the hafnia.", "check_against_measurements": "At this dose the method failed its check. With La, Al and Y, mean shifts from the blank were 0.165 V off, where predicting no shift gives 0.166, though the three came out in the measured order. From the stack with no layer, which wasn't the check's zero, they were 0.05 V off. The measured values were interpolated or scaled from other doses, and the other elements and quantities are unchecked at this one. No measured shift was compared for Tl.", "limits": "There is no silicon channel, gate metal or fixed charge, and the layer was put at the interface by hand. The potentials have no explicit long-range electrostatics. PET-MAD's energies favour large dipoles more than r²SCAN's do, so it probably exaggerates differences between layers. The slab's free faces can set its gap. The melt's height is fixed by an assumed volume for each oxide, which the added thickness mostly repeats.", "note": "This is one small glass. Its step scatters from glass to glass by 0.6 to 1.2 V, depending on the layer, so only the mean of many is a prediction. A state's shares are as the DFT code divides it among the atoms, and another division would give other shares.", "zero_of_the_shifts": "The blank only adds HfO₂ to HfO₂, which should shift nothing, yet its vacuum step lies 0.21 ± 0.05 V from that of the stack with no layer, for an unknown cause. So the zero of these shifts is unsure by about that much, and those from the blank were mostly more negative than the measured ones.", "threshold_shift_of_all_cells_V": {"mean": -0.675, "standard_error": 0.078, "cells": 127, "mean_from_the_stack_with_no_layer": -0.463}, "r2SCAN": {"vacuum_step_hafnia_less_silica_eV": -1.31, "slab_gap_eV": 3.381, "highest_filled_state_shares": {"Si": 0.03, "O": 0.58, "Hf": 0.0, "Tl": 0.39}, "lowest_empty_state_shares": {"Si": 0.01, "O": 0.28, "Hf": 0.06, "Tl": 0.65}, "threshold_shift_V": 0.078, "largest_force_left_eV_per_angstrom": 0.103, "dopants": {"Tl": {"effective_coordination_number": 2.51, "oxygen_bond_angstrom": 2.567, "share_of_its_oxygens_on_Si": 0.89, "share_of_its_oxygens_on_Hf": 0.44}}, "Si_O_Si_bridges": 40, "oxygens_on_one_Si": 16, "O_O_bonds": 0}, "structure_from_the_learned_potentials": {"cell_angstrom": [10.5, 10.5, 28.0], "elements": "Si Si O O Si O Si O Si Si O O O O O O Si O O Si O O Si O O O O O Si O O O O Si O O Si Si O O Si O Si Si O O Si Si O O O O O O Si O O O O O O O Si O O Si O Si Si O O Si O O O Hf Hf O Hf Hf O Hf Hf O O O O O O Hf O O O O O O O O O Hf Hf O O O Hf Hf O O O Hf O O O O Hf O Hf O O Hf Hf O Hf Hf Hf Hf O O O O O Hf O Hf O O O O O Hf O O O Hf O Tl Tl Tl Tl O", "tags": "101011110001111000100001101100000001100111100011101010011100011000010001112212221112122122111221222121121112122221211122121121211122221121211122111111", "positions_angstrom": [[9.825, 4.965, 10.958], [3.743, 7.962, 6.278], [0.119, 6.817, 14.653], [6.683, 7.696, 8.173], [5.53, 3.979, 18.426], [1.332, 7.922, 9.572], [5.562, 9.29, 12.223], [2.719, 5.64, 9.358], [7.82, 4.75, 7.331], [2.595, 2.684, 7.608], [5.491, 1.182, 6.444], [1.389, 4.235, 17.13], [8.264, 4.577, 11.146], [5.116, 10.406, 13.252], [5.715, 9.87, 10.683], [7.615, 5.301, 8.85], [2.109, 6.927, 8.588], [10.08, 1.79, 8.444], [6.274, 6.754, 10.565], [6.416, 6.373, 9.058], [4.412, 10.348, 8.406], [3.906, 3.559, 7.927], [4.159, 0.345, 6.87], [6.303, 5.504, 12.762], [4.668, 7.838, 12.282], [9.396, 4.462, 7.168], [6.34, 2.984, 11.77], [4.352, 1.519, 10.62], [6.806, 7.455, 6.561], [1.114, 6.364, 7.456], [6.284, 1.548, 8.941], [2.072, 2.208, 9.044], [2.573, 7.153, 5.426], [4.028, 4.717, 9.048], [5.128, 5.672, 8.395], [0.121, 3.848, 10.074], [10.159, 7.938, 9.696], [6.64, 1.864, 7.375], [7.368, 5.939, 6.306], [4.076, 2.757, 12.922], [10.246, 0.39, 15.9], [10.389, 5.119, 12.494], [10.303, 8.004, 15.678], [9.496, 8.738, 6.633], [3.752, 9.564, 5.978], [1.523, 3.654, 6.934], [4.732, 2.854, 11.475], [0.536, 2.302, 9.679], [4.371, 4.133, 10.522], [0.493, 5.216, 5.238], [3.962, 3.741, 17.875], [6.892, 3.44, 7.098], [9.307, 1.557, 15.382], [9.544, 8.254, 8.194], [1.056, 6.641, 5.864], [9.888, 6.392, 10.176], [9.873, 9.016, 10.81], [0.388, 1.374, 10.959], [3.296, 7.754, 7.842], [2.926, 1.389, 6.717], [8.011, 1.134, 6.978], [10.137, 9.508, 15.025], [7.268, 4.174, 12.337], [10.473, 7.84, 5.681], [5.292, 7.533, 5.946], [9.605, 1.288, 6.95], [10.063, 10.273, 6.568], [5.203, 0.539, 9.658], [0.107, 3.94, 6.23], [7.954, 8.522, 6.091], [10.096, 2.412, 5.842], [6.1, 6.982, 12.127], [4.65, 0.528, 16.265], [0.86, 9.132, 19.195], [1.91, 4.096, 20.945], [8.629, 0.595, 22.327], [5.024, 0.454, 18.187], [4.628, 7.601, 20.751], [3.382, 0.597, 22.336], [6.043, 2.346, 21.226], [3.327, 2.725, 15.345], [2.336, 2.42, 16.946], [7.791, 2.467, 16.388], [9.88, 4.099, 20.741], [5.788, 2.468, 19.059], [9.879, 0.598, 20.744], [4.678, 2.35, 22.703], [5.861, 9.362, 19.124], [4.628, 0.601, 20.749], [0.796, 5.847, 21.226], [2.975, 1.034, 18.26], [6.39, 2.312, 15.016], [8.189, 3.768, 13.582], [9.877, 7.598, 20.741], [1.909, 7.599, 20.946], [0.946, 8.167, 16.847], [9.927, 2.35, 22.701], [7.487, 9.348, 22.75], [7.486, 5.843, 22.755], [4.747, 1.472, 14.511], [6.043, 9.347, 21.228], [6.567, 4.128, 17.123], [1.367, 0.75, 16.087], [2.236, 2.347, 22.762], [9.92, 7.653, 18.607], [8.572, 0.425, 18.855], [5.78, 5.504, 19.068], [2.237, 9.348, 22.761], [8.561, 8.997, 19.023], [3.381, 7.597, 22.338], [7.158, 0.597, 20.935], [4.628, 4.104, 20.751], [1.908, 0.597, 20.948], [9.047, 7.627, 16.67], [0.796, 2.347, 21.23], [9.191, 4.22, 16.32], [7.556, 6.061, 16.828], [5.991, 7.191, 16.982], [9.928, 9.343, 22.701], [8.632, 7.594, 22.327], [9.446, 5.082, 14.416], [7.485, 2.345, 22.75], [1.909, 9.81, 17.715], [4.872, 7.561, 18.554], [0.795, 9.346, 21.229], [2.455, 4.76, 18.827], [7.159, 4.097, 20.936], [3.697, 9.084, 17.894], [8.78, 5.852, 18.482], [0.709, 5.808, 19.138], [7.155, 7.595, 20.943], [3.381, 4.097, 22.337], [9.927, 5.844, 22.698], [8.631, 4.094, 22.326], [3.26, 6.427, 18.422], [7.104, 0.802, 17.501], [4.678, 5.848, 22.713], [8.785, 2.514, 18.35], [2.235, 5.848, 22.757], [9.993, 4.1, 18.369], [7.899, 6.103, 14.886], [1.008, 2.817, 19.05], [4.68, 9.35, 22.707], [6.041, 5.845, 21.234], [9.997, 0.098, 17.483], [4.233, 4.954, 14.86], [8.665, 0.422, 11.641], [1.876, 6.678, 12.486], [1.631, 10.034, 11.58], [6.932, 8.358, 12.539]]}, "structure_after_r2SCAN": {"cell_angstrom": [10.5, 10.5, 28.0], "elements": "Si Si O O Si O Si O Si Si O O O O O O Si O O Si O O Si O O O O O Si O O O O Si O O Si Si O O Si O Si Si O O Si Si O O O O O O Si O O O O O O O Si O O Si O Si Si O O Si O O O Hf Hf O Hf Hf O Hf Hf O O O O O O Hf O O O O O O O O O Hf Hf O O O Hf Hf O O O Hf O O O O Hf O Hf O O Hf Hf O Hf Hf Hf Hf O O O O O Hf O Hf O O O O O Hf O O O Hf O Tl Tl Tl Tl O", "tags": "101011110001111000100001101100000001100111100011101010011100011000010001112212221112122122111221222121121112122221211122121121211122221121211122111111", "positions_angstrom": [[9.829, 4.986, 10.934], [3.743, 7.962, 6.278], [0.11, 6.933, 14.576], [6.683, 7.696, 8.173], [5.523, 4.12, 18.299], [1.328, 7.921, 9.57], [5.553, 9.296, 12.223], [2.716, 5.636, 9.354], [7.82, 4.75, 7.331], [2.595, 2.684, 7.608], [5.491, 1.182, 6.444], [1.389, 4.371, 17.023], [8.278, 4.572, 11.141], [5.096, 10.422, 13.238], [5.725, 9.873, 10.681], [7.615, 5.301, 8.85], [2.109, 6.927, 8.588], [10.08, 1.79, 8.444], [6.297, 6.772, 10.561], [6.416, 6.373, 9.058], [4.412, 10.348, 8.406], [3.906, 3.559, 7.927], [4.159, 0.345, 6.87], [6.286, 5.5, 12.729], [4.653, 7.849, 12.254], [9.396, 4.462, 7.168], [6.359, 2.979, 11.763], [4.364, 1.528, 10.606], [6.806, 7.455, 6.561], [1.114, 6.364, 7.456], [6.284, 1.548, 8.941], [2.072, 2.208, 9.044], [2.573, 7.153, 5.426], [4.028, 4.717, 9.048], [5.128, 5.672, 8.395], [0.125, 3.885, 10.032], [10.155, 7.957, 9.692], [6.64, 1.864, 7.375], [7.368, 5.939, 6.306], [4.063, 2.808, 12.878], [10.243, 0.511, 15.811], [10.41, 5.155, 12.457], [10.3, 8.14, 15.583], [9.496, 8.738, 6.633], [3.752, 9.564, 5.978], [1.523, 3.654, 6.934], [4.755, 2.865, 11.446], [0.532, 2.335, 9.667], [4.404, 4.147, 10.508], [0.493, 5.216, 5.238], [3.957, 3.879, 17.77], [6.892, 3.44, 7.098], [9.298, 1.677, 15.302], [9.544, 8.254, 8.194], [1.056, 6.641, 5.864], [9.858, 6.419, 10.167], [9.891, 9.056, 10.793], [0.382, 1.429, 10.959], [3.296, 7.754, 7.842], [2.926, 1.389, 6.717], [8.011, 1.134, 6.978], [10.142, 9.636, 14.915], [7.274, 4.185, 12.329], [10.473, 7.84, 5.681], [5.292, 7.533, 5.946], [9.605, 1.288, 6.95], [10.063, 10.273, 6.568], [5.211, 0.536, 9.656], [0.107, 3.94, 6.23], [7.954, 8.522, 6.091], [10.096, 2.412, 5.842], [6.084, 6.991, 12.118], [4.603, 0.614, 16.213], [0.874, 9.266, 19.099], [1.912, 4.238, 20.847], [8.631, 0.737, 22.229], [5.017, 0.583, 18.126], [4.63, 7.742, 20.654], [3.384, 0.739, 22.239], [6.045, 2.488, 21.129], [3.313, 2.801, 15.274], [2.328, 2.549, 16.884], [7.778, 2.587, 16.299], [9.882, 4.241, 20.643], [5.787, 2.625, 18.959], [9.881, 0.74, 20.647], [4.68, 2.492, 22.605], [5.878, 9.495, 19.032], [4.63, 0.743, 20.651], [0.798, 5.989, 21.129], [2.96, 1.156, 18.192], [6.356, 2.379, 14.95], [8.189, 3.828, 13.592], [9.879, 7.74, 20.644], [1.911, 7.741, 20.849], [0.951, 8.308, 16.741], [9.929, 2.492, 22.603], [7.489, 9.49, 22.653], [7.488, 5.985, 22.658], [4.728, 1.526, 14.464], [6.045, 9.489, 21.131], [6.56, 4.266, 17.002], [1.356, 0.879, 16.01], [2.238, 2.489, 22.664], [9.926, 7.798, 18.509], [8.564, 0.551, 18.767], [5.785, 5.63, 18.964], [2.239, 9.49, 22.664], [8.567, 9.132, 18.96], [3.383, 7.739, 22.241], [7.16, 0.739, 20.837], [4.63, 4.246, 20.653], [1.91, 0.739, 20.851], [9.043, 7.778, 16.573], [0.798, 2.489, 21.132], [9.199, 4.341, 16.244], [7.55, 6.205, 16.715], [6.003, 7.344, 16.882], [9.93, 9.485, 22.603], [8.634, 7.735, 22.23], [9.459, 5.175, 14.356], [7.487, 2.486, 22.652], [1.923, 9.94, 17.623], [4.882, 7.69, 18.456], [0.797, 9.488, 21.132], [2.449, 4.904, 18.725], [7.161, 4.239, 20.839], [3.704, 9.209, 17.822], [8.78, 5.991, 18.37], [0.709, 5.958, 19.041], [7.157, 7.737, 20.845], [3.383, 4.239, 22.24], [9.929, 5.986, 22.6], [8.633, 4.236, 22.228], [3.272, 6.562, 18.333], [7.086, 0.944, 17.421], [4.68, 5.99, 22.615], [8.798, 2.64, 18.258], [2.237, 5.99, 22.66], [9.984, 4.244, 18.26], [7.909, 6.212, 14.782], [1.025, 2.971, 18.949], [4.682, 9.492, 22.61], [6.043, 5.987, 21.136], [9.974, 0.196, 17.382], [4.072, 5.008, 14.601], [8.663, 0.443, 11.659], [1.797, 6.89, 12.457], [1.698, 10.132, 11.461], [6.913, 8.358, 12.556]]}, "run_times": ["melt and quench of 2 cells with the learned potential PET-MAD, 64 runs (150 atoms): 1,851 to 4,333 s each on 4 vCPUs (AMD EPYC, Intel Xeon).", "r²SCAN relaxation, 127 runs (150 atoms): 107 to 1,980 s each on 16 vCPUs (AMD EPYC, Intel Xeon).", "HSE06 single point, 4 runs (150 atoms): 478 to 861 s each on 16 vCPUs (AMD EPYC, Intel Xeon)."]}